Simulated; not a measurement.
{"formula": "CoC8O4F4·4H2O", "space_group": "P-1", "property": "refractive index and optical absorption", "method": {"name": "r²SCAN+U+rVV10 by independent particles, moved to HSE06's gap, without excitons, local fields, phonons or spin–orbit coupling", "program": "dft", "known_error": "We have no test on magnets, and in our tests on 54 other crystals with direct gaps over 1.2 eV, it missed the refractive index measured below the gap by 3% on average."}, "notes": ["In a magnet one shift for all transitions is crude, and those within an ion's own shell, which colour many such crystals, are missing. Local fields would lower the index and the absorption most for light polarised perpendicular to its chains.", "The onsets share the error of HSE06's gap. In our tests on 44 magnetic insulators of 3d metals, HSE06 missed the measured gap, mostly an edge of absorption, by 0.7 eV on average, and was usually too wide.", "Coordinates of k are in the reciprocal axes of the conventional cell.", "The remaining notes are on the crystal's structure and ground state.", "In our tests on oxides, the gap in r²SCAN with a U missed measured ones by 0.5 eV on average, and was about as often too wide as too narrow.", "r²SCAN+U+rVV10 can choose the wrong magnetic order, or give one to a crystal that really has none."], "caution": "The crystal's structure or ground state is in some doubt; see the notes after the results.", "structure": {"cell": {"a": 5.054, "b": 6.43, "c": 9.004, "alpha": 73.03, "beta": 91.15, "gamma": 74.65}, "sites": [["Co", "1a", 0, 0, 0], ["H", "2i", 0.1611, 0.174, 0.2119], ["H", "2i", 0.188, 0.5882, 0.0853], ["H", "2i", 0.3152, 0.6545, 0.9283], ["H", "2i", 0.4255, -0.0003, 0.1793], ["C", "2i", 0.1845, 0.3652, 0.7625], ["C", "2i", 0.3428, 0.4364, 0.6259], ["C", "2i", 0.3824, 0.3262, 0.5127], ["C", "2i", 0.4614, 0.6128, 0.6085], ["O", "2i", 0.0221, 0.5192, 0.8025], ["O", "2i", 0.2273, 0.1549, 0.8262], ["O", "2i", 0.2244, 0.0395, 0.1792], ["O", "2i", 0.2936, 0.6901, 0.0254], ["F", "2i", 0.264, 0.163, 0.5161], ["F", "2i", 0.4339, 0.7263, 0.7134]], "relaxed_in": "r²SCAN+U+rVV10 (U = 2.3 eV on Co)", "starting_structure": "a measured one from the Crystallography Open Database"}, "values": {"refractive_index_at_long_wavelengths": 1.69, "electronic_permittivity": 2.85, "refractive_index_at_589_nm": 1.73, "refractive_index_at_589_nm_by_polarisation": {"at 44° from a": 1.52, "at 13° from b": 1.8, "at 44° from c": 1.84}, "birefringence_at_long_wavelengths": 0.287, "birefringence_at_589_nm": 0.327, "abbe_number": 24, "onset_of_direct_absorption_at_1_per_μm_eV": 4.05, "onset_above_band_gap_eV": 0.02, "onset_of_direct_absorption_at_10_per_μm_eV": 4.4, "direct_absorption_at_589_nm_per_μm": 0, "efficiency_of_an_ideal_solar_cell_0.5_μm_thick_by_direct_absorption_percent": 0.0}, "ground_state": {"method": "r²SCAN+U+rVV10", "program": "dft", "energy_above_hull_meV_per_atom": 202, "magnetic_order": "ferromagnetic", "kind_of_order_is_decided_in_this_method": false}, "notes_on_the_results": {"notes": ["Every transition is moved up by 0.81 eV, which makes the least direct gap 4.05 eV, as in HSE06. That is also its band gap, to within 0.02 eV.", "The transition across r²SCAN+U+rVV10's least direct gap, at the zone-boundary point k = (0.5, 0.5, 0), is weak: its Kane energy 2|p|²/m is 0.18 eV, as a mean over polarisations. The first transition at that point whose mean Kane energy is 1 eV or more lies 0.88 eV higher.", "Some polarisation reaches 1 per μm at 4.05 eV, and each has done so by 5.36 eV. But they don't all reach it at once until 5.57 eV.", "Up to 11 eV, the mean ε₂, smoothed, has 6 peaks, of which the lowest in energy and the most prominent are 2.2 at 4.6 eV, 2.6 at 5.0 eV, 2.6 at 6.0 eV and 2.1 at 7.5 eV.", "The remaining notes are on the crystal's structure and ground state.", "Its volume ends 7% smaller than in the measured structure from which it began. The calculation leaves out thermal and zero-point expansion.", "The magnetic order is undecided, since the lowest states are too close to rank with confidence."]}, "run_times": {"this_property": ["HSE06 single point with band energies (29 atoms, 24 k-points, bands at 4 k-points, spin-polarised): 61 s on 16 vCPUs (AMD EPYC).", "r²SCAN+U+rVV10 single point with independent-particle optics, 2 runs (29 atoms, 160 k-points, spin-polarised): 2.4 min (1 k-point for the optics, 46 empty bands) and 18 min (73 empty bands) on 16 vCPUs (AMD EPYC).", "Together these used 5.8 vCPU-hours."]}}